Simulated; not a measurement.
{"formula": "EuTiO3", "space_group": "Pm-3m", "property": "the elastic constants, and the bulk, shear and Young's moduli", "method": {"name": "small strains, starting from the crystal as relaxed in revPBE", "program": "our DFT code", "run_in": "revPBE", "as_run": ["Our DFT code strained the relaxed crystal, in revPBE."], "in_general": "The cell is strained slightly along each independent direction, its atoms are relaxed, and the elastic constants are read from the stresses, in the ground state's own method and magnetic order. The moduli are Hill's means for a dense polycrystal at 0 K. They say how a perfect crystal gives at first, and nothing of when it yields or breaks. Our DFT code, VASP or ABINIT gives the forces and stresses, and our own scripts fit the constants to them. Outside our DFT code they also relax the atoms, and they correct VASP's stress for its cutoff.", "caveats": ["The ground state's runs didn't search the filling of the open d or f shell, so a state of lower energy, perhaps with a gap, may have been missed."]}, "notes": ["Our DFT code strained the relaxed crystal, in revPBE."], "structure": {"cell": {"a": 3.953}, "sites": [["Eu", "1a", 0, 0, 0], ["Ti", "1b", 0.5, 0.5, 0.5], ["O", "3c", 0, 0.5, 0.5]], "relaxed_in": "revPBE", "starting_structure": "a measured one from the Crystallography Open Database"}, "values": {"bulk_modulus_in_GPa": 166, "shear_modulus_in_GPa": 96, "Young's_modulus_in_GPa": 240}, "notes_on_the_results": {"notes": ["Elastic constants in GPa (atoms relaxed under strains of about 2%): C₁₁ = 303, C₁₂ = 97.0, C₄₄ = 90.8.", "A polycrystal, by Hill's mean: bulk modulus 166 GPa, shear modulus 95.6 GPa, Young's modulus 240 GPa, Poisson's ratio 0.26."]}, "run_times": {"this_calculation": ["Our DFT code, revPBE relaxation in a fixed cell for the elastic constants, 3 runs (10 atoms, 12×12×12 k-mesh, spin-polarised, 1 step): 18 to 26 s each on 16 vCPUs, summing to 67 s."]}}